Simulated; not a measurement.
{"formula": "Zn(IO3)2·2H2O", "space_group": "P-1", "property": "band gap", "method": {"name": "HSE06, without phonons or spin–orbit coupling, but for the values that name the coupling", "program": "dft"}, "notes": ["HSE06's band edges were sought on its k-mesh, at points where the ground state's bands lie at or near their edges, and where its own levels pointed to a narrower gap. So a place that symmetry doesn't fix is usually taken from those bands, and is only rough.", "The change that spin–orbit coupling makes to the gap is from HSE06 made self-consistent with it.", "Coordinates of k are in the reciprocal axes of the conventional cell."], "structure": {"cell": {"a": 4.785, "b": 6.584, "c": 10.859, "alpha": 99.3, "beta": 90.8, "gamma": 93.54}, "sites": [["Zn", "1a", 0, 0, 0], ["Zn", "1b", 0, 0, 0.5], ["H", "2i", 0.2342, 0.3749, 0.0192], ["H", "2i", 0.3057, 0.3483, 0.5516], ["H", "2i", 0.4628, 0.2287, 0.0455], ["H", "2i", 0.4575, 0.2042, 0.4439], ["I", "2i", 0.0987, 0.7038, 0.7284], ["I", "2i", 0.3694, 0.7767, 0.2278], ["O", "2i", 0.1476, 0.5664, 0.142], ["O", "2i", 0.2011, 0.7889, 0.3771], ["O", "2i", 0.2048, 0.9875, 0.1689], ["O", "2i", 0.2357, 0.8002, 0.8858], ["O", "2i", 0.2571, 0.9039, 0.6453], ["O", "2i", 0.2737, 0.2396, 0.4774], ["O", "2i", 0.309, 0.2415, 0.9856], ["O", "2i", 0.3571, 0.5184, 0.6825]], "relaxed_in": "r²SCAN+rVV10", "starting_structure": "a calculated one from the Materials Project"}, "values": {"band_gap_eV": 4.77, "gap_type": "indirect", "valence_top_at": "near k = (−0.28, 0.46, 0.08)", "conduction_bottom_at": "Γ", "least_direct_gap_eV": 5.13, "least_direct_gap_at": "Γ", "band_gap_with_spin_orbit_eV": 4.73, "least_direct_gap_with_spin_orbit_eV": 5.09}, "ground_state": {"method": "r²SCAN+rVV10", "program": "dft", "energy_above_hull_meV_per_atom": 0, "band_gap_eV": 3.72, "band_gap_with_spin_orbit_eV": 3.69, "magnetic_order": "none"}, "notes_on_the_results": {"on_the_method": {"known_error": "In our tests on crystals other than halides to which it gave 4 to 6 eV, HSE06 missed 14 measured band gaps by 0.4 eV on average, nearly always too narrow, and 28 edges of absorption by as much, either way."}}, "run_times": {"this_property": ["HSE06 single point with band energies, 2 runs (30 atoms): 26 s (12 k-points, bands at 1 k-point) and 40 s (18 k-points, bands at 8 k-points) on 16 vCPUs (AMD EPYC).", "HSE06+SOC single point with band energies (30 atoms, 12 k-points, bands at 1 k-point): 1.7 min on 32 vCPUs (AMD EPYC).", "Together these used 71 vCPU-minutes."]}}